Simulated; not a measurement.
{"material": "amorphous SiO₂/largely crystalline HfO₂ with an oxide layer of 50% Ga and 50% In, at 10.9×10¹⁴ cations/cm²", "family": "thinner and thicker dipole layers between amorphous silica and largely crystalline hafnia", "design": {"dopant": "In", "codopant": "Ga", "share": 50, "cations": 12}, "added_cations_1e14_per_cm2": {"Ga": 5.44, "In": 5.44}, "method": "Learned potentials made this structure. NEP89 quenched the two films, and PET-MAD relaxed them, and then, with every mass set to 25 u, melted the middle of the stack at 5000 K, held it at 3200 K for 4.5 ps, cooled it to 1400 K in 9 ps and then to 100 K, and relaxed it. r²SCAN at 500 eV (PAW, Γ point, dipole correction) then relaxed it for up to 12 steps, towards 0.12 eV/Å. Atoms tagged 0 stayed where the potentials put them, and those tagged 2 moved as one body. The undoped stacks' and crystalline oxides' values were calculated beforehand in the DFT code, with the same PAW files. A threshold shift is the vacuum step of a blank, which is the same stack with a layer of HfO₂, less this stack's. The blank's layer has as many cations as this one. What HSE06 adds to the blank is taken from a blank with eight. No cell was tested for whether bonds still join the silica to the hafnia.", "check_against_measurements": "At this dose the method failed its check. With La, Al and Y, mean shifts from the blank were 0.37 V off, where predicting no shift gives 0.29, though the three came out in the measured order. From the stack with no layer, which wasn't the check's zero, they were 0.20 V off. The measured values were interpolated or scaled from other doses, and the other elements and quantities are unchecked at this one. No measured shift was compared for Ga. No measured shift was compared for In.", "limits": "There is no silicon channel, gate metal or fixed charge, and the layer was put at the interface by hand. The potentials have no explicit long-range electrostatics. PET-MAD's energies favour large dipoles more than r²SCAN's do, so it probably exaggerates differences between layers. The slab's free faces can set its gap. The melt's height is fixed by an assumed volume for each oxide, which the added thickness mostly repeats.", "note": "This is one small glass. Its step scatters from glass to glass by 0.6 to 1.2 V, depending on the layer, so only the mean of many is a prediction. A state's shares are as the DFT code divides it among the atoms, and another division would give other shares.", "zero_of_the_shifts": "The blank only adds HfO₂ to HfO₂, which should shift nothing, yet its vacuum step lies 0.41 ± 0.05 V from that of the stack with no layer, for an unknown cause. So the zero of these shifts is unsure by about that much, and those from the blank were mostly more negative than the measured ones. This layer's mean shift is negative from the blank and positive from the stack with no layer, so the calculation doesn't show which way it moves a threshold.", "threshold_shift_of_all_cells_V": {"mean": -0.045, "standard_error": 0.074, "cells": 126, "mean_from_the_stack_with_no_layer": 0.359}, "r2SCAN": {"vacuum_step_hafnia_less_silica_eV": -2.583, "slab_gap_eV": 2.663, "highest_filled_state_shares": {"O": 0.95, "Si": 0.03, "Hf": 0.0, "In": 0.0, "Ga": 0.02}, "lowest_empty_state_shares": {"O": 0.54, "Si": 0.02, "Hf": 0.04, "In": 0.33, "Ga": 0.08}, "threshold_shift_V": 0.737, "largest_force_left_eV_per_angstrom": 0.114, "dopants": {"Ga": {"effective_coordination_number": 4.04, "oxygen_bond_angstrom": 1.868, "share_of_its_oxygens_on_Si": 0.55, "share_of_its_oxygens_on_Hf": 0.32}, "In": {"effective_coordination_number": 5.17, "oxygen_bond_angstrom": 2.166, "share_of_its_oxygens_on_Si": 0.2, "share_of_its_oxygens_on_Hf": 0.6}}, "Si_O_Si_bridges": 41, "oxygens_on_one_Si": 14, "O_O_bonds": 0}, "structure_from_the_learned_potentials": {"cell_angstrom": [10.5, 10.5, 30.0], "elements": "O O Si O O O O Si Si O O Si O O O Si O O Si Si Si O O Si O O O Si O O Si Si O O O O O Si Si O O O Si Si O O Si O O Si O O O O O O O O O Si O Si Si O O O O Si Si O O Si O Hf O Hf O Hf Hf O O Hf Hf O O O O Hf O O O O O O O Hf O Hf O Hf O Hf O O Hf O O Hf O O O Hf O Hf O O O O O Hf O O O Hf O O O O Hf Hf O Hf Hf Hf O O O Hf O O O O O Hf O O O O O In O O In O In O O Ga In O O Ga In O Ga Ga Ga O In O O Ga O O", "tags": "011101000101001110010010000011001100010010101110111010100001101011110111112211121121222211222112111112122111222222221111121112121221121222211222111111111111111111111111111111", "positions_angstrom": [[2.293, 9.936, 7.234], [7.946, 0.551, 9.871], [5.324, 7.894, 11.69], [2.463, 5.436, 10.897], [10.026, 10.475, 7.439], [8.566, 7.077, 12.815], [7.614, 9.796, 6.13], [3.198, 8.731, 6.64], [0.568, 2.601, 8.707], [4.99, 2.291, 15.44], [9.346, 1.275, 5.342], [4.859, 0.11, 12.33], [1.461, 1.271, 8.715], [9.196, 4.045, 5.474], [5.728, 3.094, 12.58], [6.486, 6.07, 9.808], [6.817, 8.569, 11.729], [6.15, 9.936, 8.286], [1.002, 10.329, 8.134], [6.959, 3.722, 11.824], [3.392, 6.002, 7.516], [3.493, 7.612, 7.793], [7.593, 4.724, 12.936], [0.441, 7.893, 5.84], [5.853, 1.203, 6.324], [0.282, 7.858, 7.481], [1.754, 5.787, 7.582], [6.083, 5.442, 6.782], [7.9, 6.788, 10.204], [5.519, 0.499, 10.859], [0.398, 6.431, 8.292], [9.341, 2.633, 6.263], [6.554, 4.59, 10.473], [3.676, 3.166, 10.662], [2.081, 8.043, 5.568], [0.166, 2.857, 7.165], [4.703, 9.292, 6.158], [2.941, 4.26, 9.806], [6.062, 10.117, 6.67], [10.09, 9.16, 5.258], [0.746, 6.764, 12.502], [6.029, 2.026, 8.785], [1.353, 8.031, 13.336], [9.2, 10.286, 6.034], [0.889, 9.521, 9.566], [1.477, 3.79, 9.279], [0.241, 9.708, 11.047], [9.614, 5.577, 7.696], [10.133, 0.703, 11.328], [6.294, 2.437, 16.335], [9.713, 2.537, 9.554], [6.267, 6.156, 8.224], [5.288, 6.749, 12.863], [4.55, 5.86, 6.315], [5.892, 10.428, 13.575], [10.116, 6.56, 5.328], [7.469, 5.895, 6.008], [5.995, 3.833, 6.785], [8.076, 2.392, 7.243], [6.365, 0.584, 9.492], [4.288, 9.087, 11.959], [9.087, 5.544, 6.119], [8.957, 1.589, 10.61], [3.85, 4.76, 8.486], [6.869, 6.699, 17.429], [9.431, 8.762, 11.038], [5.241, 7.001, 10.346], [0.9, 5.744, 11.247], [6.465, 2.39, 7.268], [8.081, 2.571, 11.54], [0.35, 6.468, 9.882], [8.221, 7.824, 11.407], [4.463, 7.291, 18.662], [10.029, 3.338, 19.434], [4.72, 0.532, 22.732], [8.212, 1.794, 24.311], [0.424, 8.43, 14.591], [1.225, 6.089, 20.501], [2.915, 3.503, 18.962], [6.458, 2.945, 24.74], [6.392, 4.612, 21.085], [8.278, 0.469, 20.47], [9.958, 4.38, 23.209], [3.062, 7.262, 20.847], [4.719, 5.782, 22.727], [9.965, 0.503, 24.685], [1.208, 0.537, 22.728], [4.714, 7.041, 24.308], [4.893, 9.881, 19.121], [9.519, 7.208, 17.127], [9.967, 8.195, 24.738], [8.215, 8.51, 22.925], [4.717, 8.509, 22.92], [6.543, 9.913, 21.159], [6.818, 3.926, 16.837], [4.713, 1.794, 24.311], [8.131, 4.589, 19.136], [4.696, 6.049, 20.57], [7.792, 8.62, 15.039], [6.41, 3.285, 19.279], [1.136, 4.685, 19.098], [1.209, 1.794, 24.31], [9.754, 7.03, 20.287], [1.209, 3.261, 22.918], [1.211, 7.045, 24.305], [2.966, 10.155, 20.938], [4.905, 4.678, 19.006], [8.53, 5.366, 16.955], [6.468, 0.504, 24.683], [4.712, 3.256, 22.916], [2.961, 5.752, 24.67], [9.965, 9.632, 23.212], [8.208, 5.787, 22.728], [2.96, 4.375, 23.206], [8.209, 3.26, 22.92], [1.203, 5.785, 22.725], [3.165, 1.639, 17.446], [6.724, 1.847, 20.603], [5.154, 6.05, 15.209], [6.386, 8.386, 18.468], [3.004, 4.678, 20.88], [2.962, 8.192, 24.736], [4.317, 2.348, 19.918], [4.955, 0.642, 20.71], [9.938, 4.621, 21.082], [6.462, 5.752, 24.684], [9.963, 9.826, 21.05], [6.462, 8.194, 24.742], [2.944, 8.682, 19.251], [6.468, 9.627, 23.214], [8.22, 0.536, 22.73], [0.998, 0.656, 20.657], [8.143, 5.932, 20.684], [6.46, 4.379, 23.211], [9.847, 1.865, 20.909], [9.96, 2.946, 24.738], [2.962, 0.503, 24.679], [8.214, 7.042, 24.312], [2.961, 2.944, 24.736], [7.504, 1.439, 15.718], [6.548, 7.13, 20.23], [1.214, 8.512, 22.914], [9.958, 5.753, 24.68], [2.965, 9.628, 23.211], [5.911, 1.824, 17.836], [3.682, 1.14, 12.742], [8.068, 9.379, 19.013], [9.72, 3.76, 17.283], [3.194, 4.383, 17.113], [4.888, 5.717, 17.163], [1.354, 2.224, 19.406], [3.137, 9.449, 17.288], [9.426, 1.695, 16.667], [2.76, 7.452, 13.894], [10.028, 8.512, 18.764], [8.722, 1.758, 18.723], [10.414, 4.597, 11.864], [9.522, 8.481, 15.707], [1.548, 0.167, 16.924], [1.128, 9.995, 18.993], [1.412, 7.439, 18.96], [4.538, 0.335, 17.447], [2.955, 2.922, 15.616], [0.96, 1.83, 15.839], [9.296, 5.361, 13.094], [6.715, 10.148, 15.127], [3.96, 2.923, 12.432], [9.971, 10.019, 16.772], [6.96, 6.654, 14.217], [5.886, 9.702, 16.746], [3.25, 4.149, 13.792], [3.837, 5.984, 13.867], [8.767, 5.609, 15.002], [1.271, 9.25, 12.228]]}, "structure_after_r2SCAN": {"cell_angstrom": [10.5, 10.5, 30.0], "elements": "O O Si O O O O Si Si O O Si O O O Si O O Si Si Si O O Si O O O Si O O Si Si O O O O O Si Si O O O Si Si O O Si O O Si O O O O O O O O O Si O Si Si O O O O Si Si O O Si O Hf O Hf O Hf Hf O O Hf Hf O O O O Hf O O O O O O O Hf O Hf O Hf O Hf O O Hf O O Hf O O O Hf O Hf O O O O O Hf O O O Hf O O O O Hf Hf O Hf Hf Hf O O O Hf O O O O O Hf O O O O O In O O In O In O O Ga In O O Ga In O Ga Ga Ga O In O O Ga O O", "tags": "011101000101001110010010000011001100010010101110111010100001101011110111112211121121222211222112111112122111222222221111121112121221121222211222111111111111111111111111111111", "positions_angstrom": [[2.293, 9.936, 7.234], [7.953, 0.527, 9.864], [5.388, 7.889, 11.62], [2.542, 5.382, 10.89], [10.026, 10.475, 7.439], [8.649, 7.033, 12.698], [7.614, 9.796, 6.13], [3.198, 8.731, 6.64], [0.568, 2.601, 8.707], [5.214, 2.258, 15.238], [9.346, 1.275, 5.342], [4.915, 0.077, 12.295], [1.461, 1.271, 8.715], [9.196, 4.045, 5.474], [5.751, 3.096, 12.504], [6.511, 6.05, 9.786], [6.878, 8.566, 11.642], [6.15, 9.936, 8.286], [1.002, 10.329, 8.134], [7.002, 3.698, 11.773], [3.392, 6.002, 7.516], [3.493, 7.612, 7.793], [7.66, 4.696, 12.877], [0.441, 7.893, 5.84], [5.853, 1.203, 6.324], [0.282, 7.858, 7.481], [1.754, 5.787, 7.582], [6.083, 5.442, 6.782], [7.936, 6.758, 10.138], [5.52, 0.506, 10.83], [0.398, 6.431, 8.292], [9.341, 2.633, 6.263], [6.588, 4.566, 10.431], [3.658, 3.041, 10.544], [2.081, 8.043, 5.568], [0.166, 2.857, 7.165], [4.703, 9.292, 6.158], [2.953, 4.213, 9.766], [6.062, 10.117, 6.67], [10.09, 9.16, 5.258], [0.787, 6.674, 12.481], [6.029, 2.026, 8.785], [1.488, 7.939, 13.242], [9.2, 10.286, 6.034], [0.938, 9.51, 9.55], [1.46, 3.803, 9.277], [0.281, 9.679, 11.015], [9.614, 5.577, 7.696], [10.152, 0.661, 11.334], [6.526, 2.362, 16.11], [9.72, 2.507, 9.557], [6.267, 6.156, 8.224], [5.417, 6.712, 12.749], [4.55, 5.86, 6.315], [6.002, 10.399, 13.483], [10.116, 6.56, 5.328], [7.469, 5.895, 6.008], [5.995, 3.833, 6.785], [8.076, 2.392, 7.243], [6.376, 0.583, 9.47], [4.343, 9.062, 11.929], [9.087, 5.544, 6.119], [8.977, 1.547, 10.602], [3.85, 4.76, 8.486], [7.093, 6.62, 17.155], [9.475, 8.742, 10.962], [5.264, 6.996, 10.287], [0.97, 5.68, 11.196], [6.465, 2.39, 7.268], [8.114, 2.531, 11.542], [0.403, 6.465, 9.883], [8.27, 7.804, 11.317], [4.728, 7.206, 18.416], [10.308, 3.259, 19.171], [5.009, 0.464, 22.453], [8.501, 1.726, 24.032], [0.698, 8.357, 14.582], [1.506, 6.002, 20.239], [3.18, 3.391, 18.704], [6.747, 2.877, 24.461], [6.687, 4.535, 20.82], [8.537, 0.411, 20.184], [10.247, 4.312, 22.93], [3.342, 7.183, 20.587], [5.008, 5.714, 22.447], [10.254, 0.436, 24.406], [1.498, 0.47, 22.448], [5.003, 6.974, 24.029], [5.138, 9.787, 18.868], [9.732, 7.147, 16.975], [10.257, 8.127, 24.459], [8.504, 8.442, 22.646], [5.006, 8.441, 22.64], [6.819, 9.836, 20.882], [7.086, 3.827, 16.644], [5.002, 1.726, 24.032], [8.413, 4.542, 18.879], [4.978, 5.969, 20.309], [8.001, 8.563, 14.859], [6.704, 3.201, 19.009], [1.417, 4.604, 18.844], [1.499, 1.727, 24.031], [10.038, 6.963, 20.074], [1.498, 3.194, 22.639], [1.5, 6.977, 24.026], [3.237, 10.064, 20.679], [5.186, 4.587, 18.763], [8.788, 5.299, 16.755], [6.758, 0.436, 24.404], [5.001, 3.188, 22.637], [3.25, 5.684, 24.391], [10.254, 9.564, 22.932], [8.497, 5.72, 22.448], [3.25, 4.307, 22.927], [8.498, 3.193, 22.641], [1.492, 5.717, 22.446], [3.388, 1.509, 17.198], [6.984, 1.768, 20.348], [5.302, 5.903, 15.009], [6.64, 8.314, 18.195], [3.285, 4.596, 20.628], [3.251, 8.124, 24.457], [4.583, 2.268, 19.673], [5.228, 0.563, 20.436], [10.217, 4.542, 20.812], [6.752, 5.684, 24.405], [10.243, 9.746, 20.758], [6.751, 8.126, 24.462], [3.206, 8.593, 18.986], [6.757, 9.56, 22.935], [8.509, 0.469, 22.45], [1.286, 0.569, 20.372], [8.418, 5.873, 20.419], [6.75, 4.311, 22.931], [10.125, 1.774, 20.624], [10.249, 2.878, 24.459], [3.251, 0.435, 24.399], [8.503, 6.974, 24.033], [3.25, 2.876, 24.457], [7.734, 1.363, 15.488], [6.819, 7.049, 19.969], [1.503, 8.444, 22.635], [10.248, 5.686, 24.401], [3.254, 9.56, 22.932], [6.138, 1.729, 17.602], [3.74, 1.092, 12.774], [8.317, 9.307, 18.754], [9.99, 3.677, 17.046], [3.442, 4.25, 16.886], [5.11, 5.616, 16.948], [1.618, 2.141, 19.148], [3.395, 9.323, 17.003], [9.672, 1.63, 16.413], [2.915, 7.34, 13.695], [10.292, 8.462, 18.575], [8.919, 1.724, 18.47], [10.49, 4.512, 11.764], [9.702, 8.419, 15.56], [1.786, 0.003, 16.578], [1.421, 9.917, 18.714], [1.672, 7.355, 18.715], [4.767, 0.242, 17.189], [3.16, 2.794, 15.381], [1.192, 1.723, 15.595], [9.391, 5.311, 12.961], [6.966, 10.107, 14.933], [4.006, 2.845, 12.288], [10.173, 9.977, 16.578], [7.088, 6.58, 14.094], [6.138, 9.62, 16.533], [3.318, 4.08, 13.628], [3.976, 5.871, 13.679], [8.997, 5.558, 14.833], [1.32, 9.178, 12.171]]}, "run_times": ["melt and quench of 2 cells with the learned potential PET-MAD, 64 runs (174 atoms): 2,272 to 5,808 s each on 4 vCPUs (AMD EPYC, Intel Xeon).", "r²SCAN relaxation, 127 runs (174 atoms): 98 to 1,355 s each on 16 vCPUs (AMD EPYC, Intel Xeon).", "HSE06 single point, 4 runs (174 atoms): 565 to 763 s each on 16 vCPUs (AMD EPYC)."]}